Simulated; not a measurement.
{"material": "amorphous Sn₅₂In₄₈ oxide", "family": "amorphous oxide semiconductors", "design": {"base": "Sn", "second": "In", "second_percent": 48, "third": null, "third_percent": 0, "fourth": null, "fourth_percent": 0}, "nominal_atomic_percent": {"In": 17.39, "O": 63.77, "Sn": 18.84}, "method": "The learned potential PET-MAD-S 1.6 cooled 6 melts of about 101 atoms (starting temperature 3300 to 3800 K) at 73 to 230 K/ps, with its pressure corrected to DFT's, to 45% of their starting temperature, and then to 300 K in a few ps. r²SCAN+rVV10 then relaxed each glass's atoms and volume at 0 K. Springs kept the hot anions from pairing. So fast a quench leaves more disorder than a real glass has, and the composition may really crystallise or unmix. VASP then calculated the cells in r²SCAN+rVV10 at one k-point, without spin. A cell counts as relaxed if no force is over 0.15 eV/Å. A learned potential proposes how the ions follow a strain or a field, and directions in which it slides are pinned. That can leave one cell's modulus a fifth too high. The moduli are Voigt's averages, an upper bound. Neighbours are counted within 1.32 times the cation's usual distance to its three nearest anions, and their means are over the cations. The mean bond length averages each kind of bond's median. The formation energy is from the elements' crystals and molecules, whose runs had their own cutoff and k-meshes, with no correction. The electrons' responses are plain r²SCAN's. ε∞ is from our DFT code, by perturbation theory on a 3×3×3 mesh, with the cells as VASP had relaxed them. The ions' part of κ is VASP's, with Born charges from a finite field at one k-point. The spectrum is VASP's, of independent electrons on a 3×3×3 mesh, with the empty bands raised by HSE06's shift. Tauc's line is fitted where α is 30,000 to 200,000 per cm, and no gap is given where it ends well below the cells' lowest transitions. The index is at 633 nm, from our DFT code's ε∞, with that spectrum's dispersion.", "check_against_measurements": {"summary": "Against measurements on dense films and bulk glasses of oxides and oxynitrides, this method's mean error, and its root-mean-square error in a change, were: density 1% low and 5% (45 cases); Young's modulus 18% low and 21% (29 cases); index 1% high and 3% (34 cases); dielectric constant κ 3% low and 37% (76 cases); Tauc gap 13% low and 23% (31 cases, and 1 with no value). Over amorphous materials of all sorts, they were 1% high and 2% for 50 bond lengths, and 1% high and 13% for 53 coordination numbers. No formation energy or thermal conductivity was compared. Those cases had ε∞ from VASP's finite field at one k-point, so the index and κ with our DFT code's ε∞ haven't been compared with measurements.", "properties": {"density": {"bar": "met", "least_change_taken_as_resolved": "12%"}, "Young's modulus": {"bar": "missed, with an error in a change of 21% (23% among films), against a bar of 11% and 64% for predicting no change", "least_change_taken_as_resolved": "26%"}, "refractive index": {"bar": "missed, with an error in a change of 4.1% among films, against a bar of 3.5% and 19% for predicting no change", "least_change_taken_as_resolved": "7%"}, "dielectric constant κ": {"bar": "missed, with an error in a change of 37% (45% among films), against a bar of 15% and 90% for predicting no change", "least_change_taken_as_resolved": "57%"}, "mean bond length": {"bar": "missed, with an error in a change of 2.7% among films, against a bar of 2% and 22% for predicting no change", "least_change_taken_as_resolved": "4%"}, "mean coordination number": {"bar": "missed, with an error in a change of 13% (15% among films), against a bar of 10% and 69% for predicting no change", "least_change_taken_as_resolved": "17%"}}}, "density_g_per_cm3": {"mean": 6.696, "standard_error": 0.06, "cells": 6}, "youngs_modulus_gpa": {"mean": 123.389, "standard_error": 5.321, "cells": 6}, "refractive_index": {"mean": 2.162, "standard_error": 0.021, "cells": 4}, "static_dielectric_constant": {"mean": 14.94, "standard_error": 0.438, "cells": 4}, "mean_coordination": {"mean": 5.827, "standard_error": 0.054, "cells": 6}, "mean_bond_length_angstrom": {"mean": 2.11, "standard_error": 0.005, "cells": 6}, "formation_energy_ev_per_atom": {"mean": -1.778, "standard_error": 0.004, "cells": 6}, "reuss_lower_bound_on_youngs_modulus_gpa": 115.578, "neighbours": {"In": {"O": {"number": 5.868, "median_distance_angstrom": 2.161}}, "O": {"In": {"number": 1.607, "median_distance_angstrom": 2.161}, "Sn": {"number": 1.705, "median_distance_angstrom": 2.063}}, "Sn": {"O": {"number": 5.789, "median_distance_angstrom": 2.063}}}, "notes_on_the_results": {"remarks": ["1 of the 6 melts showed Bragg peaks at first, and ended amorphous only when cooled again, faster.", "HSE06's highest filled and lowest empty levels at Γ, which may be a defect's, lie 2.21, 2.22, 1.91, 2.23 eV apart in the cells. It puts the six levels on each side of the gap 1.09 eV further apart, on average, than r²SCAN does.", "No Tauc gap is given, since the fitted line ends below the cells' lowest transitions.", "The cells' own indices are 2.128, 2.156, 2.221, 2.140, and those cells' mean density is 6.713 g/cm³.", "These cells' mean spectrum absorbs at the index's wavelength (α is about 2,000 cm⁻¹), so that figure is the real part."]}, "run_times": ["melt and quench on the learned potential PET-MAD-S 1.6 (97 atoms): 3,631 s on 16 vCPUs (Intel Xeon).", "r²SCAN response to a field in our DFT code, 4 runs (97 to 102 atoms): 27 to 31 s each on one H100."]}